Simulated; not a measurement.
{"formula": "Tl3Ce2YSe6", "space_group": "C2/m", "property": "electric field gradients and quadrupole couplings", "method": {"name": "r²SCAN+rVV10", "program": "dft", "known_error": "In our tests on 74 crystals, none a known magnet or with a U, 83 quadrupole couplings lay typically 10% from the measured ones, but small ones can be far off, and in four salts with nearly degenerate d orbitals Fe's Mössbauer splittings were mostly 1.6 to 3 times too large."}, "notes": ["The gradients are for atoms at rest. Vzz is the tensor's principal value of largest size. A site's number counts its element's sites in the structure's order.", "Spin–orbit coupling is left out, which can move the gradients at and beside Tl and Ce. In our tests it moved some heavy elements' by next to nothing, and Bi's in Bi₂Se₃ by over half.", "We haven't compared a gradient at Tl1 and Tl2 with measurement, so the known error doesn't cover it.", "The gradients are those of the magnetic state, whose order, uneven filling of the orbitals or slight distortion can give a site a gradient or an asymmetry that the structure's symmetry forbids. Where it makes a site's atoms differ, the largest is given.", "The remaining notes are on the crystal's structure and ground state.", "r²SCAN leaves the 4f electron of trivalent Ce at the Fermi level, which can make an insulator a metal. A partly filled 4f shell has several states in r²SCAN, and a calculation can end in one that is up to 0.1 eV per atom above the lowest.", "The ground state leaves out spin–orbit coupling, which may narrow or close its gap.", "r²SCAN+rVV10 can choose the wrong magnetic order, or give one to a crystal that really has none."], "caution": "The crystal's structure or ground state is in some doubt; see the notes after the results.", "structure": {"cell": {"a": 7.399, "b": 12.809, "c": 8.031, "beta": 107.88}, "sites": [["Tl", "2a", 0, 0, 0], ["Tl", "4g", 0, 0.3317, 0], ["Ce", "4h", 0, 0.1665, 0.5], ["Y", "2d", 0, 0.5, 0.5], ["Se", "4i", 0.2471, 0, 0.7125], ["Se", "8j", 0.2318, 0.3381, 0.7097]], "relaxed_in": "r²SCAN+rVV10", "starting_structure": "a calculated one from the Alexandria database"}, "values": {"sites": {"Tl1": {"Vzz_1e21_V_per_m2": -5.97, "asymmetry": 0.62}, "Tl2": {"Vzz_1e21_V_per_m2": -5.4, "asymmetry": 0.18}, "Ce": {"Vzz_1e21_V_per_m2": null}, "Y": {"Vzz_1e21_V_per_m2": 0.82, "asymmetry": 0.54}, "Se1": {"Vzz_1e21_V_per_m2": 2.96, "asymmetry": 0.49, "Vzz_axis": "at 43° to its shortest bond (to Y)"}, "Se2": {"Vzz_1e21_V_per_m2": 2.74, "asymmetry": 0.47, "Vzz_axis": "at 43° to its shortest bond (to Y)"}}}, "ground_state": {"method": "r²SCAN+rVV10", "program": "dft", "energy_above_hull_meV_per_atom": 3, "magnetic_order": "ferromagnetic", "kind_of_order_is_decided_in_this_method": false}, "notes_on_the_results": {"notes": ["In 10²¹ V/m², Vzz comes out as +2.91 (asymmetry 0.15) at Ce. That isn't given as a value, since the f shell may be partly filled, and this calculation can't be relied on for which of its orbitals are filled.", "By Löwdin's projections, Se1's p orbital along the axis of Vzz holds 1.54 electrons, and the two across it 1.56 each on average; Se2's p orbital along the axis of Vzz holds 1.54 electrons, and the two across it 1.56 each on average. These counts move charge from anions to cations, so they compare only between sites with like neighbours, and to about 0.03 electron. In our tests an imbalance of under 0.2 electron followed the gradient poorly.", "The remaining notes are on the crystal's structure and ground state.", "The magnetic order is undecided, since the lowest states are too close to rank with confidence.", "The magnetic order is in doubt, since the runs that ranked the orders may have filled the orbitals differently.", "Beside the open 4f shell of trivalent Ce, the gap in r²SCAN+rVV10 usually opens at the 4f levels, and one of this size was typically a third of HSE06's in our tests."]}, "run_times": {"this_property": ["r²SCAN+rVV10 single point with electric field gradients (12 atoms, 5×5×5 k-mesh, spin-polarised): 4.6 min on 16 vCPUs (AMD EPYC).", "r²SCAN+rVV10 single point (12 atoms, 5×5×5 k-mesh, spin-polarised): 9.5 min on 16 vCPUs (Intel Xeon).", "Together these used 3.8 vCPU-hours."]}}